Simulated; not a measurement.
{"formula": "CrNi3Rh12", "space_group": "P4/mmm", "property": "relaxed structure and formation energy", "method": {"name": "r²SCAN", "program": "dft", "known_error": "On magnetic metals in our tests, it missed measured formation enthalpies by 0.08 eV per atom and volumes by 2% on average. Its competing phases and elements may have used any of our builds. Put on one zero, their energies agreed within 0.13 meV per atom in nine of ten, but about one magnetic run in fifty ended in another state."}, "notes": ["A learned potential took the relaxation's first steps, and DFT finished it. No distortion of lower symmetry was looked for, except any that an order of spins or orbitals brings, so the crystal may be unstable against one.", "The hull is built from a list of measured and predicted phases of these elements, in the same method. Most of those were relaxed by a learned potential and then loosely by DFT, which in a few left the potential's cell as it was.", "In our tests the cohesive energies of 22 transition metals missed by 0.4 eV per atom on average, and a compound carries its elements' errors in proportion.", "The states at the Fermi level are averaged over about 0.1 eV.", "A label such as Ni1 counts that element's sites, in the structure's order.", "The formation energy is relative to antiferromagnetic bcc Cr, ferromagnetic fcc Ni and fcc Rh.", "Our list of phases has no other structure of this formula, so none was compared.", "r²SCAN puts the magnetic metals Cr, Fe and Co too low in energy beside many of their compounds, so one that has been made can seem unstable, most of all where that element is among its competing phases. In our tests, the formation energies of CoSb, Co₂P, Zr₂Co, HfCo₂, FeGe, FeSi and Cr₃Si lay about 0.1 to 0.2 eV per atom above measured ones, but those of Pt's alloys with Cr or Fe (CrPt₃, FePt, FePt₃ and Fe₃Pt) lay about as far below.", "r²SCAN can give a metal moments that are too large, or that the real one lacks, and can choose the wrong order."], "structure": {"cell": {"a": 3.756, "c": 15.012}, "sites": [["Cr", "1a", 0, 0, 0], ["Ni", "1b", 0, 0, 0.5], ["Ni", "2g", 0, 0, 0.2522], ["Rh", "1c", 0.5, 0.5, 0], ["Rh", "1d", 0.5, 0.5, 0.5], ["Rh", "2h", 0.5, 0.5, 0.2504], ["Rh", "4i", 0, 0.5, 0.1261], ["Rh", "4i", 0, 0.5, 0.3756]], "relaxed_in": "r²SCAN", "before_relaxation": {"source": "a calculated one from the Alexandria database", "space_group": "P4/mmm", "cell": {"a": 3.792, "c": 15.141}, "sites": [["Cr", "1a", 0, 0, 0], ["Ni", "1b", 0, 0, 0.5], ["Ni", "2g", 0, 0, 0.2523], ["Rh", "1c", 0.5, 0.5, 0], ["Rh", "1d", 0.5, 0.5, 0.5], ["Rh", "2h", 0.5, 0.5, 0.2492], ["Rh", "4i", 0, 0.5, 0.1234], ["Rh", "4i", 0, 0.5, 0.3749]]}}, "values": {"formation_energy_eV_per_atom": -0.026, "energy_above_hull_meV_per_atom": 13, "cohesive_energy_eV_per_atom": 5.2, "band_gap_eV": 0.0, "states_at_fermi_level_per_eV_per_atom": 0.92, "unenhanced_sommerfeld_coefficient_mJ_per_K2_per_mol_of_atoms": 2.17, "density_g_per_cm3": 11.47, "volume_Å3_per_atom": 13.24, "magnetic_order": "ferrimagnetic", "kind_of_order_is_decided_in_this_method": true, "net_moment_μB_per_formula_unit": 5.62, "dimensions_of_bonding": 3, "is_polar": false, "nearest_neighbours_Å": {"Ni–Rh": 2.64, "Rh–Rh": 2.65, "Cr–Rh": 2.66}, "neighbours": {"Cr": "12 Rh (4 at 2.66 and 8 at 2.67 Å) [cuboctahedron]", "Ni1 and Ni2": "12 Rh at 2.64 to 2.67 Å [cuboctahedron]", "Rh1": "4 Cr at 2.66 Å and 8 Rh at 2.67 Å [cuboctahedron]", "Rh2, Rh3 and Rh5": "8 Rh at 2.65 to 2.66 Å and 4 Ni at 2.64 to 2.66 Å [cuboctahedron]", "Rh4": "8 Rh (2 at 2.65, 4 at 2.66 and 2 at 2.67 Å), 2 Cr at 2.67 Å and 2 Ni at 2.67 Å [cuboctahedron]"}, "shortest_distances_of_other_pairs_Å": {"Ni–Ni": 3.72, "Cr–Cr": 3.76, "Cr–Ni": 3.79}, "lowest_mixture_of_other_formulas": [{"formula": "Rh", "share_of_atoms": 0.516}, {"formula": "CrRh3", "space_group": "Pm-3m", "share_of_atoms": 0.25, "formation_energy_eV_per_atom": -0.155, "structure_is_from": "the Materials Project"}, {"formula": "Ni4Rh", "space_group": "I4/m", "share_of_atoms": 0.234, "formation_energy_eV_per_atom": -0.002, "structure_is_from": "Alexandria"}], "energy_above_that_mixture_meV_per_atom": 13}, "run_times": {"relaxation_and_ground_state": ["The learned potential PET-OMat, first guess at the structure, which DFT may not use (16 atoms): 9 s on 4 vCPUs (AMD EPYC).", "r²SCAN single point, 2 runs (16 atoms): 32 s (50 k-points, spin-polarised) and 42 s (256 k-points, light settings) on 4 vCPUs (Intel Xeon).", "r²SCAN single point, 15 runs (spin-polarised): from 14 s (16 atoms, 256 k-points, light settings) to 1.7 min (16 atoms, 972 k-points) on 16 vCPUs (Intel Xeon), summing to 12 min.", "r²SCAN relaxation, 2 runs (16 atoms, 196 k-points, spin-polarised, 5 steps): 17 to 24 s each on 16 vCPUs (Intel Xeon).", "r²SCAN single point (32 atoms, 128 k-points, spin-polarised, light settings): 5.9 min on 16 vCPUs (AMD EPYC).", "r²SCAN single point with band energies (16 atoms, 972 k-points, bands at 123 k-points, spin-polarised): 1.7 min on 16 vCPUs (Intel Xeon).", "Together these used 5.5 vCPU-hours."]}}